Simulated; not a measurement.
{"formula": "FrScF4", "space_group": "Cmcm", "property": "refractive index and optical absorption", "method": {"name": "r²SCAN with spin–orbit coupling, by independent particles, with the shift that would give HSE06's gap without the coupling, and without excitons, local fields or phonons", "program": "dft", "known_error": "In our tests it missed 15 measured gaps of compounds of Tl, Pb or Bi by 0.4 eV on average, mostly too low, and eight refractive indices were 4% too high."}, "notes": ["Each transition is smeared by 0.1 eV, which limits how well an onset is placed.", "The onsets rest on HSE06's gap, which is too narrow in such halides, and leave out excitons, which lower a real edge and so take back part of that error. In our tests on five, that gap lay from 1.5 eV under the measured edge of absorption to 0.3 above it.", "The remaining notes are on the crystal's structure and ground state.", "Nearly all the compounds of Fr from which the hull is built are copies of like elements' compounds, so a missing competing phase is likelier than usual.", "The gap of a halide in r²SCAN is typically 25 to 35% too narrow, by our tests.", "With spin–orbit coupling a gap in r²SCAN is usually too narrow, so it needn't be nearer the real one than the gap without."], "values": {"refractive_index_at_long_wavelengths": 1.49, "electronic_permittivity": 2.22, "refractive_index_at_589_nm": 1.5, "refractive_index_at_589_nm_by_polarisation": {"along a": 1.5, "along b": 1.52, "along c": 1.49}, "birefringence_at_long_wavelengths": 0.032, "birefringence_at_589_nm": 0.033, "abbe_number": 78, "onset_of_direct_absorption_at_1_per_μm_eV": 8.66, "onset_above_band_gap_eV": 0.62, "onset_of_direct_absorption_at_10_per_μm_eV": 8.88, "direct_absorption_at_589_nm_per_μm": 0, "efficiency_of_an_ideal_solar_cell_0.5_μm_thick_by_direct_absorption_percent": 0.0}, "structure": {"cell": {"a": 4.124, "b": 14.364, "c": 8.201}, "sites": [["Fr", "4c", 0, 0.2912, 0.25], ["Sc", "4a", 0, 0, 0], ["F", "4b", 0, 0.5, 0], ["F", "4c", 0, -0.0042, 0.25], ["F", "8f", 0, 0.1373, 0.5019]], "relaxed_in": "r²SCAN", "starting_structure": "a guess, made by putting other elements into another crystal's structure, with its cell estimated from like compounds, by learned potentials and a fit to DFT's volumes"}, "ground_state": {"method": "r²SCAN", "program": "dft", "energy_above_hull_meV_per_atom": 4, "magnetic_order": "none"}, "notes_on_the_results": {"notes": ["Every transition is moved up by 1.68 eV, which without the coupling would make the least direct gap 8.36 eV, as in HSE06. The coupling narrows r²SCAN's least direct gap by 0.26 eV, to 6.42 eV, which the shift makes 8.10 eV. It narrows r²SCAN's band gap by 0.19 eV, and the same change turns the 8.24 eV in HSE06 into 8.05 eV.", "Direct absorption that is under 1 per μm, but can still matter in a thick piece, begins at the least direct gap of 8.10 eV.", "Some polarisation reaches 1 per μm at 8.63 eV, and at 8.74 eV all of them do, a spread of 0.11 eV. By axis, it is first reached at 8.74 eV along a, 8.63 eV along b and 8.73 eV along c.", "Up to 15 eV, the mean ε₂, smoothed by 0.1 eV, has peaks of 2.1 at 9.6 eV and 3.7 at 12.2 eV.", "Without the coupling, by the same functional and shift, absorption would reach 1 per μm at 8.87 eV, which is 0.63 eV above its band gap of 8.24 eV; the spread between polarisations would be 0.10 eV; the index at 589 nm would be 1.50; the Abbe number would be 80.9; a film's efficiency would be 0.0%.", "HSE06's own gap with the coupling is 7.92 eV, where this spectrum takes 8.05."]}, "run_times": {"this_property": ["r²SCAN single point (12 atoms, 48 k-points): 8 s on 4 vCPUs (Intel Xeon).", "HSE06 single point with band energies (12 atoms, 36 k-points, bands at 5 k-points): 29 s on 16 vCPUs (Intel Xeon).", "r²SCAN+SOC single point with band energies (12 atoms, 48 k-points, with a search for the band edges over many further k-points): 3.0 min on 16 vCPUs (Intel Xeon).", "r²SCAN+SOC single point with independent-particle optics (12 atoms, 108 k-points, 2,916-point k-mesh for the optics, 130 empty bands): 19 min on 32 vCPUs (AMD EPYC).", "r²SCAN single point with independent-particle optics (12 atoms, 108 k-points, 2,916-point k-mesh for the optics, 65 empty bands): 3.0 min on 16 vCPUs (Intel Xeon).", "r²SCAN single point with independent-particle optics (12 atoms, 80 k-points, 65 empty bands, k·p interpolation between the k-points): 4.4 min on 4 vCPUs (Intel Xeon).", "Together these used 12 vCPU-hours."]}}